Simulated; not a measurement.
{"film": "amorphous In–Ga–Zn oxide (In:Ga:Zn = 5:1:6)", "defect": "an oxygen vacancy", "series": "Oxygen vacancies in amorphous In–Ga–Zn oxide (In:Ga:Zn = 5:1:6), from site to site", "method": "Plane-wave PAW DFT in our DFT code, at the one k-point (¼, ¼, ¼) and at the film's own fixed lattice. r²SCAN found the structures, with the middle of a smooth cutoff at 330 eV in the searches and then at 540 eV. HSE06, DD-PBE0 and HISS are single points at those structures, at 510 eV. DD-PBE0 has 1/ε∞ = 0.256 of exact exchange, by the film's calculated ε∞, and HISS is a double range-separated hybrid. An even number of electrons was relaxed without spin, and then tested for a lower magnetic state in r²SCAN, but in the hybrids only at saddles with a narrow gap. \"HSE06, relaxed\" is no single point, but has each structure converged again in HSE06. At each charge DFT relaxed starting structures about the site, and for a full shell that stayed there a learned potential proposed more. The lowest form at the site was taken, which needn't be the lowest in the cell. Where hops were searched, it then settled, step by step, into any lower minimum that it reaches with its electrons kept, either over less than 0.2 eV or, if that minimum is no hop away, by a way no higher than its lowest hop. Values are for the settled form unless they say otherwise. A vacancy lies at that O site of the perfect film which is left over when all O are matched to those by the least movement, so it can move while trapped electrons stay on some of the same metals. An ionised one often settles at another site, and its main level then includes that move. Annealing, which wasn't done, would let an ionised one find lower sites and the glass close up further about it, and so raise its levels. A formation energy has the Fermi level at the conduction edge, counts O from ½O₂ and H from ½H₂ at rest, and has Kumagai and Oba's correction for a charge's images. A level (q/q′) is the Fermi level at which those charges tie. Levels are counted from the same method's conduction edge in the perfect cell, with its atoms at rest, so a negative one is in the gap and a positive one in the band. That edge is at Γ, from a 2×2×2 mesh. Electrons that spread over more than a quarter of the atoms are the band's, and give no value. Atoms' shares and charges, lengths and harmonic wavenumbers are r²SCAN's. A free energy adds the ideal gas and three modes for each atom that comes or goes, and no other change in the film's vibrations or edges. To see whether the glass itself had relaxed, each full shell's form was undone, with any missing O put back in the best of up to 25 holes. A form one hop away wasn't, and may include such a gain. It's the end of one of the lowest few hops, and others may end lower. In, Ga and Zn count as bonded to O within 2.65, 2.35 and 2.5 Å, and to H within 2.45, 2.2 and 2.25. A bond to O is broken or made if it passes that by 0.15 Å on both sides. Coordinates are in Å from the O, the vacant site, the H or the middle of two H.", "film's_making": "The film is modelled by 7 cubic, periodic and stoichiometric cells of 162 atoms, with no surface and no hydrogen of their own. A learned potential cooled each from a melt, at 10 K/ps from 1,900 to 700 K, at no pressure. 1 more of this film's cells was dropped for beginning to crystallise. r²SCAN relaxed the cells to zero pressure, though a cube keeps a shear stress of about 1 GPa, and aged them: it put a vacancy (neutral, and +2) or a proton at each O, or a hydride beside each metal atom, relaxed, undid that and relaxed again, and kept any form that was over 0.04 eV lower with no O–O or metal–metal bond. A wider search can still find lower ones. A sputtered or ALD film isn't made so, and its structure may differ.", "known_errors": "At 34 sites r²SCAN's search was repeated with twice the effort and another seed. Of their 60 forms, 49 kept their energy within 0.05 eV. Seven came out lower, by up to 0.4 eV (about 30% of r²SCAN's gap), and four higher, by up to 0.75. Forms in five compositions were relaxed again in cells eight times as large, in r²SCAN at the lower cutoff and with no new search. Some bare vacancies then gave their electrons to the band, and fell by 0.4 to 1.5 eV (30% of r²SCAN's gap or more), so the small cell can hold forms that a film wouldn't. They were all three neutral ones whose filled level lay within 0.3 eV of the conduction edge, three of 13 from there to 0.7, and seven of nine at +1 within 0.6, but none of 13 deeper forms. With electrons kept at the defect, 39 levels moved by 0.05 eV (root mean square; 4% of that gap), and 81 formation energies by 0.06, but 20 others, in which more than five atoms move over 0.5 Å, by 0.18 (15%). At the same structures, 16 r²SCAN levels differed in VASP by 0.04 eV, and 40 formation energies by 0.07 (root mean squares; 3 and 5% of the gap). From each method's conduction edge, 29 levels lay on average 0.57 eV higher in r²SCAN than in the RPA with G₀W₀'s edge, and 0.40 higher in HSE06 (19 and 14% of G₀W₀'s gap). DD-PBE0's and HISS's differed from the RPA's by 2 and 5% of it (root mean squares), though their gaps are 17% wider. Where the ionised vacancy barely stays at its site, how far it settles depends on the search. ", "lab_check": "We found no measured thermodynamic level or formation energy of this defect in an amorphous film, so those and their trends with composition are unchecked. In crystalline ZnO, each method makes the vacancy deep, with no stable +1 charge, as is observed. Its filled level's depth there was 32% (1.0 eV) less than its absorption peak's energy in HSE06, which misses our bar of 0.8 eV, and 9 to 11% less in DD-PBE0 and HISS. With no bar set, 53 neutral vacancies' filled levels in amorphous InGaZnO₄ were compared with the mean optical depths of states in two sorts of transistor, which were put down to vacancies only by comparison with DFT. On average HSE06's were 17 and 31% too shallow, DD-PBE0's 36 and 13% too deep, and HISS's within 15%. HSE06's gap of amorphous InGaZnO₄ is 21% under measured ones, and DD-PBE0's and HISS's are 8 to 9% over.", "cell": {"atoms": "In30 Ga6 Zn36 O90", "side_Å": 12.75, "film's_density_g/cm³": 6.14}, "site": "cell 4, site 151 (In2Ga), an O that was chosen at random, apart from its cell's others", "that_O_in_the_perfect_film": {"its_metals_(and_how_many_O_each_has)": "Ga at 1.84 Å (4 O), In at 2.06 Å (4 O), In at 2.16 Å (6 O)", "Bader_charge_e": -1.31, "electron's_potential_energy_over_the_mean_at_O_eV": -0.32, "atoms_within_3.5_Å_xyz": "O 0.00 0.00 0.00; Ga 1.58 -0.49 -0.79; In -0.17 -0.81 1.88; In -0.30 1.76 -1.22; O 2.05 1.35 -1.03; O 1.06 -1.47 -2.23; O -0.18 1.03 2.90; O -2.27 0.81 -1.93; O -1.33 2.85 0.16; O 2.96 -1.14 0.17; O -0.03 -3.22 0.57; Zn -0.60 2.61 1.90; O -2.04 -1.62 2.09; Zn 0.02 -3.11 -1.42"}, "cell's_gap_eV": {"r²SCAN": 1.13, "HSE06": 2.22, "DD-PBE0": 2.97, "HISS": 3.11, "HSE06, relaxed": 2.28}, "calculated_static_permittivity_in_the_correction": 13.6, "charges": [{"charge": "+2", "starting_structures": "28, of which 3 went to another place or bonding", "film's_change": {"furthest_move": "Zn by 1.36 Å", "move_over_0.5_Å": "5 Zn, 2 In, 5 O and 1 Ga", "bonds_broken": "3 In–O, 1 Ga–O and 4 Zn–O", "bonds_made": "3 In–O, 1 Ga–O and 4 Zn–O"}, "atoms_within_3.5_Å_xyz": "In -0.05 -1.07 1.94; O 0.66 -1.26 -2.03; Ga 2.13 -0.51 -1.29; O 2.10 1.31 -1.04; O -0.13 0.92 2.69; O -1.57 2.43 0.20; O 0.07 -3.05 0.76; O 2.94 -1.16 0.21; Zn -0.54 2.59 1.75; O -2.35 0.84 -2.06; Zn 0.03 -3.01 -1.27; O -2.01 -1.63 2.12; In -0.93 2.73 -1.70; Zn -2.21 -1.15 -2.38", "formation_energy_eV": {"r²SCAN": 3.01, "HSE06": 3.33, "DD-PBE0": 4.01, "HISS": 4.53, "HSE06, relaxed": 3.39}, "of_which_the_images'_correction_in_r²SCAN_eV": 0.23, "a_lower_form_one_hop_away": {"hop": "the vacancy moves", "barrier_in_r²SCAN_eV": 0.67, "formation_energy_eV": {"r²SCAN": 2.81, "HSE06": 3.07, "DD-PBE0": 3.74, "HISS": 4.21}}}, {"charge": "+1", "starting_structures": "6, of which 1 gave electrons to the conduction band", "trapped_electrons": {"of_the_highest_filled_level": "Ga with 3 O has 18% (and gains 0.38 e), In with 4 O has 16% (and gains 0.36 e)", "closest_of_those_metals": "Ga–In at 2.83 Å, against 3.22 in the perfect film"}, "film's_change": {"furthest_move": "Zn by 1.34 Å", "move_over_0.5_Å": "4 Zn, 2 In and 4 O", "bonds_broken": "3 In–O and 4 Zn–O", "bonds_made": "2 In–O and 4 Zn–O"}, "trapped_electrons'_Kohn–Sham_level_eV": {"r²SCAN": -0.99, "HSE06": -1.75, "DD-PBE0": -2.48, "HISS": -2.49, "HSE06, relaxed": -1.67}, "formation_energy_eV": {"r²SCAN": 3.06, "HSE06": 3.23, "DD-PBE0": 3.59, "HISS": 4.15, "HSE06, relaxed": 3.26}, "of_which_the_images'_correction_in_r²SCAN_eV": 0.04}, {"charge": "0", "starting_structures": "25", "trapped_electrons": {"of_the_highest_filled_level": "Ga with 3 O has 18% (and gains 0.57 e), In with 3 O has 16% (and gains 0.57 e)", "closest_of_those_metals": "Ga–In at 2.59 Å, against 3.22 in the perfect film"}, "film's_change": {"furthest_move": "Zn by 1.34 Å", "move_over_0.5_Å": "1 Zn, 1 In and 2 O", "bonds_broken": "2 In–O and 2 Zn–O", "bonds_made": "2 In–O and 2 Zn–O"}, "atoms_within_3.5_Å_xyz": "Ga 1.33 -0.39 -0.54; In -0.05 -0.70 1.64; O 1.91 1.37 -0.93; O 1.05 -1.42 -2.07; O -1.54 2.46 0.23; O -0.17 1.04 2.86; O 2.99 -0.96 0.18; Zn -0.56 2.62 1.81; O -1.90 -1.60 2.07; O -2.39 0.84 -2.06; In -0.93 2.67 -1.69; Zn 0.09 -3.12 -1.36; Zn -2.27 -1.15 -2.37", "trapped_electrons'_Kohn–Sham_level_eV": {"r²SCAN": -0.75, "HSE06": -1.44, "DD-PBE0": -2.15, "HISS": -2.05, "HSE06, relaxed": -1.48}, "formation_energy_eV": {"r²SCAN": 2.8, "HSE06": 2.61, "DD-PBE0": 2.63, "HISS": 3.06, "HSE06, relaxed": 2.61}}], "level_(+2/0)_from_the_conduction_edge_eV": {"r²SCAN": -0.11, "HSE06": -0.36, "DD-PBE0": -0.69, "HISS": -0.74, "HSE06, relaxed": -0.39}, "that_level_with_the_lower_forms_one_hop_away_eV": {"r²SCAN": 0.0, "HSE06": -0.23, "DD-PBE0": -0.55, "HISS": -0.57}, "stable_charge_at_the_conduction_edge,_before_any_hop": {"r²SCAN": "0", "HSE06": "0", "DD-PBE0": "0", "HISS": "0", "HSE06, relaxed": "0"}, "those_methods_agree_on_it": true, "levels_with_every_charge_at_the_chosen_site_eV": {"(+2/+1)": {"r²SCAN": 0.05, "HSE06": -0.1, "DD-PBE0": -0.42, "HISS": -0.38, "HSE06, relaxed": -0.14}, "(+1/0)": {"r²SCAN": -0.26, "HSE06": -0.62, "DD-PBE0": -0.96, "HISS": -1.09, "HSE06, relaxed": -0.65}}, "correlation_energy_U_there,_the_second_electron's_level_less_the_first's_eV": {"r²SCAN": -0.31, "HSE06": -0.52, "DD-PBE0": -0.54, "HISS": -0.71, "HSE06, relaxed": -0.52}, "notes": ["At charge +2, the film doesn't go back once the defect is undone, but in r²SCAN stays 0.11 eV over where it began.", "At charge +1, the program warns of unconfirmed_state in relaxed HSE06.", "At charge 0, the film doesn't go back once the defect is undone, but in r²SCAN stays 0.15 eV over where it began."], "note_on_the_runs": "A run of rough relaxations has up to four, with the time of all and the steps of the longest.", "run_times": ["rough r²SCAN relaxations of a search, in our DFT code, 39 runs (161 to 162 atoms): 38 to 1,175 s each on 8 vCPUs (AMD EPYC, Intel Xeon).", "relaxations with a learned potential, and not DFT, 2 runs (161 atoms): 6 to 8 s each on one shared H100.", "r²SCAN relaxation and single point, in our DFT code, 5 runs (161 to 162 atoms): 153 to 429 s each on 8 vCPUs (AMD EPYC, Intel Xeon).", "single points in HSE06, DD-PBE0, HISS, with the search for lower states, in our DFT code, 4 runs (161 to 162 atoms): 37 to 182 s each on one H200.", "HSE06 relaxation and single point, in our DFT code, 4 runs (161 to 162 atoms): 19 to 67 s each on one H200.", "rough r²SCAN relaxations of a search, in our DFT code, 3 runs (161 atoms): 144 to 218 s each on 4 vCPUs (AMD EPYC).", "the molecule O₂ in each method, in our DFT code (2 atoms): 66 s on one H200.", "r²SCAN force constants by finite differences, in our DFT code (162 atoms): 152 s on 8 vCPUs (AMD EPYC).", "rough r²SCAN relaxations of a search, in our DFT code (162 atoms): 12 s on one H200.", "r²SCAN relaxation and single point, in our DFT code (162 atoms): 12 s on one H200.", "single points in r²SCAN, HSE06, DD-PBE0, HISS, with the search for lower states, in our DFT code (162 atoms): 144 s on one H200.", "single points in HSE06, with the search for lower states, in our DFT code (162 atoms): 42 s on one H200."]}